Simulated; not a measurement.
{"formula": "CaAlSn", "space_group": "Pnma", "property": "plasma frequency and Fermi velocity", "method": {"name": "r²SCAN", "program": "The DFT code and BoltzTraP2 26.3.1", "known_error": "In our tests on 28 metals, its plasma frequencies missed the measured ones by 13% in the median and were mostly too high, most of all in the magnets Fe and FeSn, at 1.7 and 2.6 times the measured."}, "notes": ["BoltzTraP2 interpolated the bands from 840 irreducible k-points. The sums over the Fermi surface are at 300 K, without spin–orbit coupling. The plasma frequency is Drude's, unscreened. All electrons are taken to have one mean free path λ, which isn't calculated. Correlations that make electrons heavier are left out."], "caution": "The crystal's structure or ground state is in some doubt; see the notes after the results.", "structure": {"cell": {"a": 7.392, "b": 4.56, "c": 8.917}, "sites": [["Ca", "4c", 0.0111, 0.25, 0.1841], ["Al", "4c", 0.1675, 0.25, 0.5836], ["Sn", "4c", 0.2851, 0.25, 0.9014]], "relaxed_in": "r²SCAN", "starting_structure": "a calculated one from the Alexandria database"}, "values": {"plasma_frequency_eV": 3.89, "rms_fermi_velocity_1e5_m_per_s": 6.28, "resistivity_times_mean_free_path_1e-16_ohm_m2": 21.9, "lowest_plasma_frequency_eV": 3.03, "highest_plasma_frequency_eV": 4.51, "resistivity_times_mean_free_path_along_best_axis_1e-16_ohm_m2": 17.6, "resistivity_times_mean_free_path_along_worst_axis_1e-16_ohm_m2": 33.1}, "ground_state": {"method": "r²SCAN", "program": "dft", "energy_above_hull_meV_per_atom": 70, "magnetic_order": "none"}, "notes_on_the_results": {"notes": ["The plasma frequency is 4.51 eV along b, 3.98 along c and 3.03 along a, with a root mean square of 3.89. On their own k-mesh, these sums have 0.37 states per eV and atom at the Fermi level.", "The resistivity times λ is 17.6 × 10⁻¹⁶ Ω m² along b, 20.1 along c and 33.1 along a, with a harmonic mean of 21.9.", "The remaining notes are on the crystal's structure and ground state.", "Another structure of this formula, one built by analogy with a form of CaGaSn, in space group P6_3/mmc, lies 59 meV per atom below the crystal."]}, "run_times": {"this_property": ["r²SCAN single point with band energies, 7 runs (12 atoms, 144 k-points): from 8 s (bands at 54 k-points) to 27 s (bands at 320 k-points) on 16 vCPUs, summing to 1.9 min.", "BoltzTraP2, band interpolation and Boltzmann transport, 4 runs (12 atoms): from 3 s (5 bands, 54 irreducible k-points) to 6 s (6 bands, 840 irreducible k-points) on 4 vCPUs (AMD EPYC), summing to 18 s.", "Together these used 31 vCPU-minutes."]}}